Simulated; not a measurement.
{"material": "amorphous Hf₂Nb₂O₉ on GaN", "family": "amorphous insulators on GaN and silicon carbide", "design": {"channel": "GaN", "host": "Hf", "guest": "Nb", "share": 0.5, "nitrogen": 0}, "what": "one cell of amorphous Hf₂Nb₂O₉", "formula": "Hf16Nb16O72", "method": "Quenched from the melt with the learned potential PET-MAD, which also gave the vibrations, and relaxed with its cell in r²SCAN (our DFT code). The gap with vibrations is from one snapshot, so its difference from the gap at rest is noisy. A gap is at Γ. It passes over one filled level for every 20 anions, and up to as many empty ones that are spread over fewer than ten atoms. The number of empty levels that are passed over is 0 in r²SCAN, 0 in HSE06, and in dielectric-dependent PBE0 0 at rest and 3 in the snapshot. So those four gaps may not all end on the same level. With no empty level passed over in each, and the same filled ones, the gaps would be 3.92, 5.00, 5.81 and 5.30 eV. Our DFT code is version 0.2.0, and VASP is version 6.6.1, in our patched build r10. PET-MAD gives forces in two ways, as the gradient of its energy and by a quicker direct prediction, which needn't agree with it. This cell was quenched with the gradient, and the glasses in the method's own check against measurements with the direct forces. The optical permittivity is from r²SCAN in VASP.", "check_against_measurements": {"summary": "Barriers for holes were compared with 18 photoemission values from three groups, mostly of simple oxides on GaN. A change of insulator within one group's values was 0.63 eV off, against 1.03 eV for predicting no change, but among the metal oxides alone it was hardly better than predicting no change. Barriers for electrons failed the same check (1.6 eV off, no better than no change), and oxynitrides, the interface's own dipole and the other properties are unchecked.", "properties": {"barrier for holes": {"bar": "missed, with an error in a change of 0.63 eV, where 0.5 was allowed and predicting no change gives 1.03", "least_change_taken_as_resolved": "0.65 eV"}}, "failed": {"barrier for electrons": "an error in a change of 1.63 eV, against a bar of 0.50 and 1.60 for predicting no change"}}, "known_limit": "Against 12 measured cases on GaN and SiC, ten of this method's conduction edges were within about 0.8 eV, as often high as low. MgO's was about 3 eV too low, and that of an oxide of Al and Ti 1.5 eV too high. So a change in the barrier for electrons between insulators was no better than predicting none.", "caveats": ["By our own rule, a cell is partly crystallised if its cations' strongest Bragg peak is over half a perfect crystal's. Glassy ones have 0.15 to 0.4 of it, and some lie between.", "The hybrid's gaps of these glasses can miss those of real films by about 2 eV either way. Silica's is 9.9 eV against a measured 8.9 (Afanas'ev and Stesmans, 2000), and MgO's barriers on GaN are 2.3 eV for holes and 0.1 for electrons, against a measured 1.2 and 2.8 (Supardan and colleagues, 2019)."], "quench_ps": 14.4, "partly_crystallised": false, "density_g_cm3": 5.872, "optical_permittivity_zz": 3.93, "gap_ev": {"r2scan": 3.921, "hse06": 4.999, "dielectric_dependent_pbe0": 5.809, "dielectric_dependent_pbe0_with_vibrations": 5.577}, "cations": {"Hf": {"anions_around": 5.875, "median_bond_angstrom": 2.087}, "Nb": {"anions_around": 5.438, "median_bond_angstrom": 1.961}}, "largest_force_left_ev_angstrom": 0.04, "structure_from_learned_potential": {"lattice_angstrom": [[11.598, 0.0, 0.0], [0.0, 11.598, 0.0], [0.0, 0.0, 11.598]], "sites_fractional": [["O", 0.5447, 0.7975, 0.7862], ["Hf", 0.5412, 0.1941, 0.9311], ["Nb", 0.7907, 0.1195, 0.8147], ["O", 0.437, 0.8189, 0.4785], ["Hf", 0.2494, 0.855, 0.3896], ["O", 0.9371, 0.3265, 0.5648], ["O", 0.9328, 0.6812, 0.803], ["Hf", 0.0029, 0.2494, 0.7033], ["O", 0.0589, 0.1286, 0.5801], ["O", 0.7098, 0.1392, 0.9651], ["Nb", 0.3859, 0.0811, 0.192], ["O", 0.5523, 0.8167, 0.2423], ["O", 0.9247, 0.9019, 0.5661], ["O", 0.4838, 0.9917, 0.6395], ["O", 0.8252, 0.5931, 0.1091], ["Nb", 0.0571, 0.0129, 0.8987], ["O", 0.062, 0.2166, 0.9113], ["O", 0.8637, 0.3612, 0.0335], ["Nb", 0.6166, 0.8747, 0.9096], ["O", 0.8853, 0.5312, 0.6522], ["O", 0.103, 0.3629, 0.1489], ["Hf", 0.6273, 0.2395, 0.3026], ["O", 0.5374, 0.2212, 0.4842], ["O", 0.1769, 0.9269, 0.5276], ["O", 0.215, 0.3828, 0.9371], ["O", 0.5338, 0.0053, 0.917], ["O", 0.5374, 0.7762, 0.024], ["O", 0.0843, 0.9117, 0.7694], ["O", 0.2389, 0.6988, 0.4749], ["O", 0.0202, 0.4067, 0.7968], ["Nb", 0.0476, 0.5613, 0.7694], ["Nb", 0.4363, 0.8318, 0.6625], ["Nb", 0.7872, 0.0534, 0.0938], ["O", 0.0216, 0.5493, 0.9626], ["O", 0.4332, 0.5325, 0.8271], ["O", 0.758, 0.7683, 0.978], ["O", 0.769, 0.7316, 0.282], ["Nb", 0.7768, 0.5995, 0.7305], ["O", 0.2533, 0.1622, 0.205], ["Hf", 0.5943, 0.1157, 0.6074], ["O", 0.475, 0.1735, 0.0927], ["O", 0.4095, 0.3705, 0.6429], ["O", 0.8951, 0.0571, 0.9569], ["O", 0.738, 0.9354, 0.7979], ["O", 0.5407, 0.083, 0.2892], ["Nb", 0.5105, 0.4646, 0.1841], ["Hf", 0.3087, 0.5366, 0.9416], ["O", 0.2693, 0.2655, 0.4138], ["O", 0.1091, 0.016, 0.0598], ["Nb", 0.037, 0.8961, 0.1414], ["Hf", 0.1469, 0.2804, 0.2925], ["O", 0.7553, 0.2689, 0.4103], ["Nb", 0.0586, 0.9767, 0.6204], ["Nb", 0.7297, 0.4457, 0.0206], ["O", 0.1045, 0.5494, 0.6113], ["Hf", 0.4048, 0.3461, 0.467], ["O", 0.356, 0.9481, 0.1073], ["O", 0.2097, 0.0706, 0.8629], ["Nb", 0.1381, 0.56, 0.4573], ["O", 0.9574, 0.0793, 0.76], ["O", 0.99, 0.731, 0.1477], ["O", 0.2951, 0.4978, 0.4195], ["O", 0.4784, 0.3427, 0.3003], ["O", 0.9911, 0.2214, 0.3308], ["Nb", 0.2326, 0.2342, 0.853], ["Hf", 0.8981, 0.628, 0.2679], ["O", 0.8639, 0.4732, 0.3376], ["O", 0.0083, 0.8512, 0.9721], ["Hf", 0.0369, 0.375, 0.9947], ["O", 0.4289, 0.6573, 0.6194], ["O", 0.3931, 0.2343, 0.8575], ["Nb", 0.9042, 0.3332, 0.41], ["Hf", 0.7668, 0.9032, 0.6214], ["O", 0.6174, 0.1734, 0.7682], ["Hf", 0.4048, 0.6358, 0.4312], ["Hf", 0.6791, 0.7291, 0.1324], ["Hf", 0.3973, 0.783, 0.1307], ["O", 0.0319, 0.651, 0.3791], ["O", 0.6191, 0.3543, 0.9515], ["O", 0.7371, 0.736, 0.6502], ["O", 0.644, 0.5058, 0.6954], ["Hf", 0.5334, 0.9245, 0.3709], ["O", 0.3656, 0.9781, 0.3393], ["O", 0.8418, 0.2628, 0.7871], ["Nb", 0.4841, 0.5088, 0.6733], ["O", 0.3052, 0.8443, 0.7249], ["O", 0.7636, 0.0837, 0.6404], ["O", 0.308, 0.679, 0.0344], ["O", 0.134, 0.8869, 0.2694], ["Hf", 0.9194, 0.6906, 0.9829], ["O", 0.6566, 0.3722, 0.1805], ["O", 0.6858, 0.9348, 0.09], ["O", 0.1822, 0.2679, 0.7099], ["O", 0.7725, 0.5442, 0.8933], ["O", 0.3946, 0.4534, 0.0785], ["O", 0.1926, 0.5957, 0.8206], ["O", 0.4905, 0.5865, 0.2814], ["O", 0.334, 0.739, 0.2849], ["O", 0.0829, 0.4171, 0.3931], ["O", 0.7466, 0.1586, 0.2019], ["O", 0.6131, 0.5675, 0.0904], ["O", 0.9051, 0.9723, 0.1854], ["O", 0.6548, 0.9561, 0.495], ["O", 0.502, 0.5008, 0.4945]]}, "structure_after_r2scan": {"lattice_angstrom": [[11.953, -0.05, -0.178], [-0.05, 11.308, 0.113], [-0.178, 0.113, 11.5]], "sites_fractional": [["O", 0.5442, 0.7924, 0.7885], ["Hf", 0.5414, 0.1977, 0.9281], ["Nb", 0.7885, 0.1234, 0.8177], ["O", 0.43, 0.8252, 0.4781], ["Hf", 0.2522, 0.8648, 0.3928], ["O", 0.9446, 0.3287, 0.5656], ["O", 0.9274, 0.6877, 0.8017], ["Hf", 0.0053, 0.2474, 0.7095], ["O", 0.0608, 0.1278, 0.5885], ["O", 0.7086, 0.1426, 0.9672], ["Nb", 0.3863, 0.0853, 0.1871], ["O", 0.5535, 0.8088, 0.2534], ["O", 0.9172, 0.9007, 0.5676], ["O", 0.4815, 0.9965, 0.6406], ["O", 0.8255, 0.5905, 0.1147], ["Nb", 0.0502, 0.0149, 0.9005], ["O", 0.057, 0.214, 0.9027], ["O", 0.8653, 0.3569, 0.0354], ["Nb", 0.6162, 0.8734, 0.9095], ["O", 0.8792, 0.5316, 0.6528], ["O", 0.0993, 0.3598, 0.1479], ["Hf", 0.6327, 0.2394, 0.3049], ["O", 0.5461, 0.222, 0.4754], ["O", 0.1642, 0.9203, 0.5255], ["O", 0.2097, 0.3816, 0.9405], ["O", 0.5372, 0.0084, 0.9146], ["O", 0.5399, 0.7798, 0.0285], ["O", 0.0866, 0.9115, 0.7719], ["O", 0.2423, 0.6978, 0.4727], ["O", 0.0201, 0.4109, 0.7979], ["Nb", 0.0427, 0.5701, 0.769], ["Nb", 0.4367, 0.8311, 0.6617], ["Nb", 0.7869, 0.056, 0.0976], ["O", 0.016, 0.5517, 0.9645], ["O", 0.4212, 0.5246, 0.8104], ["O", 0.7557, 0.7735, 0.983], ["O", 0.7748, 0.7311, 0.2895], ["Nb", 0.7746, 0.5967, 0.7315], ["O", 0.2565, 0.1667, 0.1902], ["Hf", 0.5939, 0.1196, 0.6092], ["O", 0.4776, 0.1779, 0.0883], ["O", 0.4244, 0.3554, 0.6328], ["O", 0.8897, 0.0614, 0.9594], ["O", 0.734, 0.937, 0.7992], ["O", 0.5437, 0.083, 0.2831], ["Nb", 0.511, 0.4643, 0.1709], ["Hf", 0.3088, 0.5331, 0.9306], ["O", 0.2779, 0.2556, 0.4044], ["O", 0.096, 0.0268, 0.0657], ["Nb", 0.033, 0.8996, 0.1472], ["Hf", 0.1478, 0.2723, 0.2913], ["O", 0.7647, 0.2603, 0.4127], ["Nb", 0.0538, 0.97, 0.6204], ["Nb", 0.7357, 0.4447, 0.0299], ["O", 0.0971, 0.5553, 0.6122], ["Hf", 0.4094, 0.343, 0.4554], ["O", 0.3626, 0.9446, 0.1084], ["O", 0.2047, 0.0676, 0.8767], ["Nb", 0.1415, 0.5575, 0.4598], ["O", 0.9477, 0.0718, 0.7604], ["O", 0.9873, 0.73, 0.1495], ["O", 0.2971, 0.4942, 0.4265], ["O", 0.4833, 0.3418, 0.2917], ["O", 0.9985, 0.2089, 0.3343], ["Nb", 0.2349, 0.2321, 0.8586], ["Hf", 0.9007, 0.6285, 0.2724], ["O", 0.8746, 0.465, 0.3348], ["O", 0.0032, 0.8556, 0.9738], ["Hf", 0.033, 0.3738, 0.992], ["O", 0.4352, 0.6556, 0.6121], ["O", 0.3905, 0.2358, 0.8579], ["Nb", 0.9107, 0.3214, 0.4098], ["Hf", 0.7658, 0.9064, 0.6234], ["O", 0.6193, 0.1828, 0.7682], ["Hf", 0.4009, 0.6375, 0.424], ["Hf", 0.6814, 0.7364, 0.1406], ["Hf", 0.4033, 0.7738, 0.1335], ["O", 0.0378, 0.6495, 0.379], ["O", 0.6232, 0.3595, 0.9547], ["O", 0.7302, 0.7356, 0.6508], ["O", 0.6429, 0.4998, 0.7019], ["Hf", 0.5306, 0.9275, 0.3725], ["O", 0.367, 0.9917, 0.3413], ["O", 0.8456, 0.2668, 0.7863], ["Nb", 0.4895, 0.5016, 0.6658], ["O", 0.3092, 0.8394, 0.7208], ["O", 0.7589, 0.0897, 0.6409], ["O", 0.3174, 0.671, 0.0312], ["O", 0.1334, 0.8938, 0.2733], ["Hf", 0.9119, 0.6901, 0.9833], ["O", 0.6612, 0.3766, 0.1849], ["O", 0.6862, 0.9348, 0.1007], ["O", 0.181, 0.2714, 0.7155], ["O", 0.7769, 0.5503, 0.8997], ["O", 0.4063, 0.4408, 0.0564], ["O", 0.1836, 0.604, 0.8246], ["O", 0.4632, 0.5877, 0.258], ["O", 0.3287, 0.7502, 0.2848], ["O", 0.0928, 0.4107, 0.3929], ["O", 0.7489, 0.1599, 0.2065], ["O", 0.6171, 0.5724, 0.0938], ["O", 0.9035, 0.9708, 0.1903], ["O", 0.6483, 0.9558, 0.4994], ["O", 0.505, 0.5022, 0.4849]]}, "run_times": ["r²SCAN and HSE06 on the channel's crystal in our DFT code (4 atoms): 11 s on 16 vCPUs (Intel Xeon).", "melt and quench of the insulator on the channel with PET-MAD, 10 runs (281 atoms): 867 to 1,239 s each on 16 vCPUs (AMD EPYC, Intel Xeon).", "r²SCAN relaxation of the stack in our DFT code, 10 runs (371 atoms): 460 to 1,117 s each on 16 vCPUs (AMD EPYC, Intel Xeon).", "melt, quench and vibrations of the glass with PET-MAD, on its energy's gradient, 6 runs (104 atoms): 3,554 to 3,708 s each on 4 vCPUs (AMD EPYC).", "r²SCAN relaxation of the glass in our DFT code, 6 runs (104 atoms): 164 to 990 s each on 16 vCPUs (AMD EPYC, Intel Xeon).", "levels of the glass in our DFT code, once with HSE06 and twice with dielectric-dependent PBE0, 6 runs (104 atoms): 339 to 436 s each on 16 vCPUs (AMD EPYC)."]}